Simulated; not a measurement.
{"formula": "BaYCuTe2Se", "space_group": "Cmcm", "property": "point defect", "of": {"defect": "Ba vacancy"}, "method": {"name": "HSE06 supercell at one k-point, with the atoms held where r²SCAN+rVV10 left them after a search in PBEsol, and corrected for its size", "program": "VASP 6.6.1, with our DFT code for the band gap and the permittivities, our DFT code for the step to the valence-band top, and pydefect 0.10.1 for the correction", "known_error": "This sort of defect wasn't checked systematically, but donors' levels deeper than 0.1 eV were 0.3 eV from measured ones on average, and anion vacancies' 0.5 eV. Any check of this hybrid's levels against measurement, here or in the notes, used r²SCAN's step from the supercell's highest filled level to the valence-band top. None was repeated with the hybrid's own step, which is used here. That step is calculated in our DFT code, and is taken to be the same in VASP."}, "notes": ["Charges from +2 to −2 were calculated, in a supercell of 48 atoms whose images lie 9.8 Å apart. There, at one mean-value k-point, away from Γ, VASP relaxed 18 defect structures with PBEsol, and then, with r²SCAN+rVV10, the best at each charge that the defect held. A relaxation stops, often at its first step in the second functional, once it is predicted to gain under 4 meV more in the first or 8 meV in the second, and that gain is counted. One that runs out of steps may have up to 50 meV left. The size correction (after Kumagai and Oba) uses a static permittivity of 13.5 to 15.3 by axis.", "At a charge of 0 or above, the vacancy's holes can bond the anions around it in many ways. So further starting structures brought those anions together, or moved one towards the empty site. The most promising new structures, if any, were also relaxed in r²SCAN+rVV10, and count where it finds them clearly lower. A still lower one isn't ruled out.", "The remaining notes are on the crystal's structure and ground state.", "r²SCAN+rVV10 puts Cu's and Ag's filled d levels too high, so such a compound's gap is typically 0.6 to 1.1 eV too narrow, and can close.", "With spin–orbit coupling a gap in r²SCAN+rVV10 is usually too narrow, so it needn't be nearer the real one than the gap without."], "caution": "Some of these results are doubtful; see the notes after them.", "values": {"host_band_gap_eV": 1.27, "stable_charges": [0, -1, -2], "further_charges_may_be_stable": true, "transition_levels": [{"charges": "0/-1", "above_valence_band_eV": null, "below_conduction_band_eV": null}, {"charges": "-1/-2", "above_valence_band_eV": null, "below_conduction_band_eV": null}]}, "structure": {"cell": {"a": 4.327, "b": 14.663, "c": 10.849}, "sites": [["Ba", "4c", 0, 0.2693, 0.25], ["Y", "4a", 0, 0, 0], ["Cu", "4c", 0, 0.5293, 0.25], ["Te", "8f", 0, 0.3595, 0.5609], ["Se", "4c", 0, 0.9383, 0.25]], "relaxed_in": "r²SCAN+rVV10", "starting_structure": "a calculated one from the Open Quantum Materials Database"}, "ground_state": {"method": "r²SCAN+rVV10", "program": "our DFT code", "energy_above_hull_meV_per_atom": 0, "magnetic_order": "none"}, "notes_on_the_results": {"notes": ["VASP then ran HSE06 on two of the defect's structures and on the perfect cell, with the atoms held. Those are the states that were stable in r²SCAN or might become so, and the hybrid hasn't tested any other charge. The valence-band top is the perfect cell's highest level, moved by HSE06's own step from its k-point to the true top, and the gap of 1.3 eV is HSE06's by our DFT code. These values leave out spin–orbit coupling, which narrows the ground state's gap by 0.14 eV. The step from the perfect cell's highest filled level to the valence-band top is 0.35 eV, by two HSE06 runs in our DFT code on r²SCAN+rVV10's structures: the perfect supercell at its one k-point, and the crystal's own cell on a k-mesh. Having only one k-point shifts that level, usually downwards through the exact exchange, and counting the step from it cancels that error.", "A carrier is widely spread in the hybrid. In so small a cell its exchange with itself and the size correction then make its level too deep, so that isn't settled. In our tests such acceptors came out 0.15 to 0.35 eV deeper than measured.", "As the Fermi level rises through the gap, the defect's charge goes from 0 to −1, then −2. (0/−1) isn't settled: at a charge of 0, a further hole may well be held like the one before it, but this method can't show by how much. (−1/−2) isn't settled, and came out 0.16 eV above the valence-band top and 1.11 eV below the conduction-band bottom. It isn't known whether the defect can turn positive.", "Counting from the valence-band top, the study from r²SCAN+rVV10's energies, in the same gap, has (0/−1) shallow, about 0.03 eV from the valence-band top by a hydrogen-like model; (−1/−2) shallow, about 0.12 eV from the valence-band top by a hydrogen-like model.", "At a charge of −2, its 2 nearest Se (at first 3.29 Å away) move by under 0.05 Å on average, its 6 nearest Te (at first 3.53 to 3.62 Å away) move by under 0.05 Å on average, and its nearest Cu (at first 3.81 Å away) moves about 0.05 Å outwards. At a charge of −1, with one unpaired electron, its 2 nearest Se (at first 3.29 Å away) move by under 0.05 Å on average, its 6 nearest Te (at first 3.53 to 3.62 Å away) move by under 0.05 Å on average, and its nearest Cu (at first 3.81 Å away) moves about 0.05 Å outwards.", "At a charge of −1 a carrier has a wide orbital, which in so small a cell gains up to 0.10 eV too much by exchange with itself, so it may be bound that much less."]}, "run_times": {"this_property": ["Our DFT code, r²SCAN single point, 2 runs (12 atoms): 13 s (48 k-points) and 18 s (120 k-points) on 4 vCPUs (AMD EPYC).", "Our DFT code, r²SCAN single point with band energies (12 atoms, 80 k-points, bands at 71 k-points): 13 s on 16 vCPUs (AMD EPYC).", "Our DFT code, r²SCAN single point with band energies (12 atoms, 80 k-points, bands at 15 k-points): 19 s on 4 vCPUs (AMD EPYC).", "Our DFT code, HSE06 single point with band energies (12 atoms, 60 k-points, bands at 2 k-points): 3.5 min on 16 vCPUs (Intel Xeon).", "Our DFT code, HSE06 single point (12 atoms, 60 k-points): 2.0 min on 16 vCPUs (Intel Xeon).", "Our DFT code, r²SCAN single point with band energies (12 atoms, 81 k-points, bands at 4 k-points): 17 s on 4 vCPUs (Intel Xeon).", "Our DFT code, r²SCAN DFPT Γ-point phonons, permittivity and Born charges with their ground state (12 atoms, 80 k-points, 240-point k-mesh for the density and further k-points of its own for the field's response): 2.9 min on 16 vCPUs (Intel Xeon).", "pydefect, finite-size charge corrections, 12 runs: 2 to 4 s each on 4 vCPUs (AMD EPYC), summing to 34 s.", "Our DFT code, HSE06 single point of the perfect supercell for the step to the valence-band top (48 atoms, 1 k-point): 64 s on 16 vCPUs (Intel Xeon).", "Our DFT code, HSE06 single point with band edges for the step to the valence-band top (12 atoms, 72 k-points): 70 s on 16 vCPUs (Intel Xeon).", "Its runs, timed or not, include those on the perfect crystal, and the semilocal search for the defect's structures."]}}